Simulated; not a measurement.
{"material": "amorphous Sc₀.₈Ga₀.₂O₁.₅ on InAlAs₂", "family": "amorphous insulators on silicon, germanium and other cubic channels", "design": {"channel": "InAlAs2", "host": "Sc", "guest": "Ga", "share": 0.2, "nitrogen": 0}, "what": "one cell of amorphous Sc₀.₈Ga₀.₂O₁.₅", "formula": "Ga9Sc35O66", "method": "Quenched from the melt with the learned potential PET-MAD, which also gave the vibrations, and relaxed with its cell in r²SCAN (our DFT code). The gap with vibrations is from one snapshot, so its difference from the gap at rest is noisy. A gap is at Γ. It passes over one filled level for every 20 anions, and up to as many empty ones that are spread over fewer than ten atoms. Our DFT code is version 0.2.0, and VASP is version 6.6.1, in our patched build r10. PET-MAD gives forces in two ways, as the gradient of its energy and by a quicker direct prediction, which needn't agree with it. This cell was quenched with the gradient, and the glasses in the method's own check against measurements with the direct forces. The optical permittivity is from r²SCAN in VASP.", "check_against_measurements": {"summary": "This method failed its check, against internal photoemission from one group on 12 channels and photoemission from seven groups on silicon. Between channels, a change in the insulator's conduction edge over the channel's valence edge was 0.68 eV off (root mean square), where 0.5 was allowed and predicting no change gives 0.70. A change of insulator was 0.69 eV off for electrons, against 0.64, and 0.87 for holes, against 0.92. Without silica, both were about twice as far off as predicting no change. Against internal photoemission, the conduction edges of insulators other than silica lay 0.5 eV too low on silicon, on average, and 0.5 eV too high on germanium. Barriers for holes were 0.7 eV too high on average, and Al₂O₃'s and HfO₂'s on silicon 0.9 to 2.3 eV too high. Nine of the alloy channels weren't compared, SiGe among them. The channel's gap, which the barrier for electrons subtracts, is unchecked, as are the density, the permittivity and the bonds.", "properties": {}}, "caveats": ["By our own rule, a cell is partly crystallised if its cations' strongest Bragg peak is over half a perfect crystal's. Glassy ones have 0.15 to 0.4 of it, and some lie between.", "The hybrid's gaps of these glasses can miss those of real films by about 2 eV either way. Silica's is 9.9 eV against a measured 8.9 (Afanas'ev and Stesmans, 2000)."], "quench_ps": 13.8, "partly_crystallised": false, "density_g_cm3": 3.83, "optical_permittivity_zz": 3.895, "gap_ev": {"r2scan": 4.091, "hse06": 5.193, "dielectric_dependent_pbe0": 6.001, "dielectric_dependent_pbe0_with_vibrations": 5.674}, "cations": {"Ga": {"anions_around": 4.333, "median_bond_angstrom": 1.863}, "Sc": {"anions_around": 5.686, "median_bond_angstrom": 2.105}}, "largest_force_left_ev_angstrom": 0.023, "structure_from_learned_potential": {"lattice_angstrom": [[11.24, 0.0, 0.0], [0.0, 11.24, 0.0], [0.0, 0.0, 11.24]], "sites_fractional": [["O", 0.1071, 0.3205, 0.7886], ["Sc", 0.562, 0.1983, 0.0012], ["O", 0.6763, 0.4447, 0.7318], ["O", 0.3423, 0.1491, 0.573], ["O", 0.1038, 0.8627, 0.6287], ["Sc", 0.3004, 0.9624, 0.595], ["Sc", 0.5462, 0.5369, 0.4567], ["Sc", 0.3841, 0.2826, 0.4671], ["Sc", 0.2301, 0.8473, 0.3039], ["O", 0.7362, 0.5668, 0.5091], ["Sc", 0.272, 0.3329, 0.1299], ["O", 0.7321, 0.1649, 0.978], ["O", 0.3686, 0.4872, 0.1515], ["O", 0.1497, 0.3889, 0.0103], ["O", 0.1424, 0.6022, 0.6307], ["O", 0.2095, 0.3464, 0.5397], ["Sc", 0.2513, 0.0093, 0.9366], ["O", 0.4383, 0.2617, 0.1242], ["Sc", 0.8368, 0.1562, 0.5013], ["O", 0.928, 0.5658, 0.2], ["Ga", 0.5376, 0.0611, 0.7506], ["Sc", 0.7448, 0.7444, 0.4828], ["Sc", 0.276, 0.5661, 0.2866], ["O", 0.9835, 0.2484, 0.5268], ["O", 0.9161, 0.0101, 0.5777], ["O", 0.4884, 0.5993, 0.7878], ["O", 0.491, 0.6686, 0.3176], ["Sc", 0.315, 0.6941, 0.0221], ["O", 0.2446, 0.1719, 0.0075], ["O", 0.756, 0.13, 0.3312], ["Sc", 0.0071, 0.4196, 0.1286], ["Ga", 0.0507, 0.6272, 0.4968], ["O", 0.5413, 0.3915, 0.9558], ["O", 0.1999, 0.6283, 0.8907], ["O", 0.5554, 0.2261, 0.7422], ["Sc", 0.7918, 0.5719, 0.7007], ["O", 0.8793, 0.9264, 0.8569], ["Ga", 0.7467, 0.8407, 0.7966], ["O", 0.3421, 0.8676, 0.9884], ["O", 0.044, 0.8952, 0.2881], ["Ga", 0.4958, 0.8019, 0.4174], ["O", 0.5073, 0.3912, 0.5646], ["O", 0.2873, 0.2386, 0.3127], ["O", 0.6654, 0.8419, 0.1148], ["Sc", 0.598, 0.6307, 0.9243], ["Sc", 0.283, 0.4927, 0.6013], ["Ga", 0.6557, 0.3133, 0.63], ["Ga", 0.1959, 0.1058, 0.3406], ["O", 0.9749, 0.4929, 0.4462], ["O", 0.9417, 0.4837, 0.7271], ["O", 0.2818, 0.0072, 0.2357], ["Sc", 0.0498, 0.3402, 0.387], ["O", 0.5898, 0.8109, 0.8582], ["Sc", 0.1716, 0.7421, 0.7504], ["Sc", 0.9552, 0.3097, 0.6917], ["O", 0.8519, 0.0214, 0.1537], ["O", 0.9449, 0.7714, 0.0825], ["O", 0.1509, 0.4276, 0.251], ["Sc", 0.4247, 0.1243, 0.2337], ["O", 0.4719, 0.9509, 0.6532], ["O", 0.6397, 0.8729, 0.3768], ["O", 0.7764, 0.6866, 0.3035], ["O", 0.0733, 0.0146, 0.0386], ["Sc", 0.0332, 0.9884, 0.7386], ["Ga", 0.9869, 0.8853, 0.9777], ["O", 0.4911, 0.7002, 0.0489], ["O", 0.5111, 0.196, 0.3719], ["O", 0.7943, 0.2219, 0.6782], ["O", 0.3291, 0.3906, 0.7411], ["O", 0.6904, 0.9973, 0.7508], ["Sc", 0.8157, 0.4978, 0.3484], ["O", 0.9347, 0.7481, 0.4625], ["Ga", 0.0095, 0.0268, 0.1906], ["Sc", 0.6223, 0.6955, 0.1989], ["O", 0.9551, 0.5052, 0.9741], ["O", 0.623, 0.4527, 0.3146], ["Sc", 0.0848, 0.2191, 0.9455], ["O", 0.7725, 0.6653, 0.8721], ["O", 0.7704, 0.7564, 0.6593], ["O", 0.6792, 0.5648, 0.0849], ["Sc", 0.8497, 0.6243, 0.0337], ["Sc", 0.0191, 0.9104, 0.4826], ["O", 0.5515, 0.0416, 0.1388], ["O", 0.1097, 0.8721, 0.8657], ["Sc", 0.5009, 0.4134, 0.7847], ["O", 0.3214, 0.7901, 0.6908], ["Sc", 0.491, 0.7693, 0.7042], ["O", 0.66, 0.2843, 0.1646], ["O", 0.3527, 0.8676, 0.4359], ["O", 0.1717, 0.0062, 0.4639], ["O", 0.0499, 0.1546, 0.2869], ["O", 0.3573, 0.5098, 0.4387], ["Sc", 0.2445, 0.2405, 0.6922], ["Sc", 0.7993, 0.1111, 0.8285], ["Sc", 0.0903, 0.4875, 0.8644], ["Sc", 0.6941, 0.9753, 0.2332], ["O", 0.8974, 0.3467, 0.2742], ["Ga", 0.652, 0.2715, 0.3358], ["O", 0.1398, 0.6829, 0.3689], ["Sc", 0.9592, 0.7263, 0.2657], ["O", 0.9736, 0.1459, 0.8097], ["O", 0.4785, 0.0555, 0.9082], ["O", 0.2587, 0.7195, 0.1838], ["Sc", 0.5458, 0.4269, 0.1331], ["Sc", 0.8201, 0.2051, 0.1496], ["O", 0.7276, 0.3075, 0.4799], ["O", 0.2079, 0.0645, 0.7602], ["Sc", 0.5214, 0.8965, 0.0091], ["O", 0.9583, 0.2587, 0.0581], ["O", 0.5499, 0.7092, 0.5443]]}, "structure_after_r2scan": {"lattice_angstrom": [[11.793, -0.171, -0.321], [-0.171, 10.965, 0.111], [-0.321, 0.111, 10.932]], "sites_fractional": [["O", 0.1075, 0.3342, 0.7807], ["Sc", 0.5677, 0.2021, 0.0007], ["O", 0.6808, 0.4459, 0.736], ["O", 0.3256, 0.1466, 0.5801], ["O", 0.1288, 0.8933, 0.6401], ["Sc", 0.3107, 0.952, 0.5764], ["Sc", 0.5515, 0.5406, 0.4557], ["Sc", 0.3874, 0.285, 0.4757], ["Sc", 0.2277, 0.8416, 0.3079], ["O", 0.7378, 0.5694, 0.5107], ["Sc", 0.2692, 0.3348, 0.1299], ["O", 0.7294, 0.1696, 0.9785], ["O", 0.3608, 0.4969, 0.151], ["O", 0.144, 0.3928, 0.0095], ["O", 0.1337, 0.6026, 0.6599], ["O", 0.1949, 0.3566, 0.5289], ["Sc", 0.2268, 0.9987, 0.9869], ["O", 0.4371, 0.2685, 0.1169], ["Sc", 0.8355, 0.151, 0.5008], ["O", 0.9204, 0.559, 0.2049], ["Ga", 0.5474, 0.0584, 0.745], ["Sc", 0.7528, 0.7513, 0.483], ["Sc", 0.2698, 0.5599, 0.298], ["O", 0.9817, 0.2425, 0.5324], ["O", 0.9267, 0.0049, 0.5708], ["O", 0.4877, 0.5882, 0.7653], ["O", 0.5014, 0.6729, 0.3129], ["Sc", 0.3245, 0.674, 0.0371], ["O", 0.232, 0.1743, 0.0403], ["O", 0.7422, 0.1309, 0.337], ["Sc", 0.0107, 0.4208, 0.1264], ["Ga", 0.0515, 0.6239, 0.5108], ["O", 0.5406, 0.4019, 0.9465], ["O", 0.2143, 0.6276, 0.8963], ["O", 0.5715, 0.2246, 0.7373], ["Sc", 0.7929, 0.5761, 0.7027], ["O", 0.875, 0.9295, 0.8569], ["Ga", 0.7417, 0.8378, 0.7962], ["O", 0.3402, 0.8611, 0.9836], ["O", 0.0415, 0.8867, 0.2861], ["Ga", 0.5087, 0.8097, 0.4103], ["O", 0.528, 0.3814, 0.5568], ["O", 0.2964, 0.2347, 0.309], ["O", 0.6564, 0.8461, 0.1099], ["Sc", 0.595, 0.6139, 0.9159], ["Sc", 0.2734, 0.5048, 0.6008], ["Ga", 0.6691, 0.3173, 0.6248], ["Ga", 0.2007, 0.1019, 0.3144], ["O", 0.9732, 0.4901, 0.4525], ["O", 0.9352, 0.4887, 0.7282], ["O", 0.2727, 0.9988, 0.2062], ["Sc", 0.0509, 0.3364, 0.3951], ["O", 0.5874, 0.8048, 0.85], ["Sc", 0.1888, 0.7546, 0.7616], ["Sc", 0.9517, 0.314, 0.6918], ["O", 0.8456, 0.0299, 0.1663], ["O", 0.9207, 0.7724, 0.0856], ["O", 0.1508, 0.4249, 0.2558], ["Sc", 0.422, 0.1245, 0.2279], ["O", 0.4718, 0.9502, 0.6466], ["O", 0.6494, 0.8789, 0.3782], ["O", 0.7776, 0.6899, 0.3036], ["O", 0.057, 0.0131, 0.0459], ["Sc", 0.0307, 0.9955, 0.7487], ["Ga", 0.978, 0.878, 0.9782], ["O", 0.495, 0.6837, 0.0406], ["O", 0.5069, 0.1996, 0.3761], ["O", 0.7942, 0.2187, 0.6709], ["O", 0.3382, 0.3784, 0.7157], ["O", 0.6923, 0.9958, 0.7439], ["Sc", 0.8158, 0.4844, 0.3581], ["O", 0.9474, 0.7472, 0.4685], ["Ga", 0.9964, 0.0276, 0.1967], ["Sc", 0.6262, 0.6911, 0.1943], ["O", 0.9648, 0.5236, 0.9737], ["O", 0.6135, 0.4573, 0.3097], ["Sc", 0.0863, 0.2205, 0.9428], ["O", 0.7614, 0.6659, 0.8708], ["O", 0.7894, 0.7642, 0.6594], ["O", 0.6804, 0.5602, 0.0828], ["Sc", 0.8422, 0.6142, 0.0335], ["Sc", 0.0337, 0.913, 0.4841], ["O", 0.5423, 0.0428, 0.1418], ["O", 0.0983, 0.8628, 0.8776], ["Sc", 0.5064, 0.4033, 0.7637], ["O", 0.3224, 0.7731, 0.666], ["Sc", 0.4877, 0.7634, 0.6948], ["O", 0.6564, 0.2871, 0.1622], ["O", 0.3728, 0.8767, 0.4172], ["O", 0.1892, 0.9875, 0.4373], ["O", 0.0562, 0.1536, 0.2934], ["O", 0.3674, 0.5014, 0.4503], ["Sc", 0.2264, 0.2405, 0.6883], ["Sc", 0.7993, 0.1111, 0.8331], ["Sc", 0.0863, 0.5015, 0.8572], ["Sc", 0.6882, 0.9817, 0.23], ["O", 0.8994, 0.3387, 0.275], ["Ga", 0.6443, 0.2711, 0.3355], ["O", 0.1657, 0.6731, 0.4051], ["Sc", 0.9411, 0.7252, 0.2678], ["O", 0.9636, 0.1553, 0.8091], ["O", 0.4995, 0.0542, 0.9038], ["O", 0.2519, 0.7128, 0.1897], ["Sc", 0.5343, 0.4304, 0.1311], ["Sc", 0.8181, 0.2161, 0.147], ["O", 0.7413, 0.3225, 0.4694], ["O", 0.1785, 0.0922, 0.8116], ["Sc", 0.5152, 0.892, 0.9994], ["O", 0.9563, 0.2591, 0.0529], ["O", 0.5644, 0.7159, 0.5438]]}, "run_times": ["r²SCAN and HSE06 on the channel's crystal in our DFT code (8 atoms): 322 s on 16 vCPUs (Intel Xeon).", "melt and quench of the insulator on the channel with PET-MAD, 10 runs (250 atoms): 617 to 1,292 s each on 16 vCPUs (AMD EPYC, Intel Xeon).", "r²SCAN relaxation of the stack in our DFT code, 10 runs (250 atoms): 325 to 581 s each on 16 vCPUs (AMD EPYC, Intel Xeon).", "melt, quench and vibrations of the glass with PET-MAD, on its energy's gradient, 6 runs (110 atoms): 4,109 to 4,244 s each on 4 vCPUs (AMD EPYC).", "r²SCAN relaxation of the glass in our DFT code, 6 runs (110 atoms): 87 to 909 s each on 16 vCPUs (AMD EPYC, Intel Xeon).", "levels of the glass in our DFT code, once with HSE06 and twice with dielectric-dependent PBE0, 6 runs (110 atoms): 271 to 632 s each on 16 vCPUs (AMD EPYC)."]}